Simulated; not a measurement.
{"formula": "RbLi2InBr6", "space_group": "R-3", "property": "orbital make-up of the electronic states", "method": {"name": "r²SCAN+rVV10, with Löwdin's projections of the states", "program": "our DFT code", "known_error": "In our tests on 61 crystals, our DFT code and VASP agreed within 0.05 eV on a centre and 1 point on a share nine times in ten, but another choice of orbitals often changes a share by 10 to 60% of itself, and typically moves a centre by 0.1 eV, or by 0.3 for an early metal's d and 0.7 for a metal's p."}, "notes": ["Our DFT code projects the states on free atoms' orbitals, made orthogonal by Löwdin's method, and our own script averages over energy, so counts and shares are approximate.", "A shell's centre is the mean energy of the middle 80% of its filled states, over all its element's atoms, and its marks are the means around their 10% and 90% points. Its count includes its share of the bonds, so a formally empty shell has one too.", "Energies are from the valence-band top, and states are counted down to −17 eV. A shell may have gaps between its marks, so its centre is a mean and needn't be a level. Weight in a distant band can pull a mark far out, and the centre too.", "The shares of the highest filled and the lowest empty state are means over any states that are degenerate with them. Those within 0.3 eV can differ, since a flatter band nearby can outweigh that state.", "The rest of the states lies in shells that aren't named, such as most elements' outer s, or in no orbital, as between the atoms. Most metals' empty p shells aren't projected on, so their neighbours' counts and shares take in part of that weight.", "These states are calculated without spin–orbit coupling, which would split Br 4p, In 5p and Rb 4p.", "The remaining notes are on the crystal's structure and ground state.", "The gap of a halide in r²SCAN+rVV10 is typically 25 to 35% too narrow, by our tests."], "values": {"filled_shells": {"Rb 4p": {"electrons_per_atom": 6.0, "centre_eV": -9.19, "lower_mark_eV": -9.2, "upper_mark_eV": -9.1}, "In 5s": {"electrons_per_atom": 0.9, "centre_eV": -5.28, "lower_mark_eV": -13.0, "upper_mark_eV": -4.5}, "In 5p": {"electrons_per_atom": 1.5, "centre_eV": null, "lower_mark_eV": null, "upper_mark_eV": -2.0}, "Br 4p": {"electrons_per_atom": 5.5, "centre_eV": -1.12, "lower_mark_eV": -2.7, "upper_mark_eV": -0.2}}, "shares_within_0.3_eV_of_the_valence_band_top_percent": {"Br 4p": 99, "the rest": 1}, "shares_within_0.3_eV_of_the_conduction_band_bottom_percent": {"In 5s": 48, "Br 4p": 41, "the rest": 11}, "shares_of_the_highest_filled_state_percent": {"Br 4p": 99, "the rest": 1}, "shares_of_the_lowest_empty_state_percent": {"In 5s": 40, "Br 4p": 31, "the rest": 28}}, "structure": {"cell": {"a": 6.759, "c": 24.234}, "sites": [["Rb", "3a", 0, 0, 0], ["Li", "6c", 0, 0, 0.1688], ["In", "3b", 0, 0, 0.5], ["Br", "18f", 0.0043, 0.3297, 0.4373]], "relaxed_in": "r²SCAN+rVV10", "starting_structure": "a calculated one from the Alexandria database"}, "ground_state": {"method": "r²SCAN+rVV10", "program": "our DFT code", "energy_above_hull_meV_per_atom": 18, "magnetic_order": "none"}, "notes_on_the_results": {"notes": ["Part of In 5p lies far down, among the s bands, which pull its lower mark down to −13.5 eV, and can pull its centre too, which comes out at −6.03 eV, so neither is given as a value.", "The highest energy at which Rb 4p holds most of the states is −9.13 eV, and the next band begins 4.50 eV above that."]}, "run_times": {"this_property": ["Our DFT code, r²SCAN+rVV10 single point with density of states (10 atoms, 5×5×5 k-mesh, 10×10×10 k-mesh for the density of states): 33 s on 16 vCPUs (Intel Xeon)."]}}